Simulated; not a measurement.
{"formula": "Pb3V2O8", "space_group": "C2", "property": "quasiparticle band gap", "method": {"name": "G₀W₀ from r²SCAN with the DFT code's correction for the incomplete basis, without phonons or spin–orbit coupling, but for the values that name the coupling", "program": "The DFT code, with the basis correction from", "known_error": "In our tests on 28 compounds of Ti, V or Cr, G₀W₀ from r²SCAN with the basis correction and the self-energy's diagonal alone missed 9 measured band gaps by 0.3 eV on average (by 6% in the median) and by 0.9 at worst, and was too wide in 7 and too narrow in 2. It lay from 0.27 eV below to 2.61 eV above the 19 measured optical gaps, which excitons can lower, and differed from them by 32% in the median. Spin–orbit coupling was included in 24 of those tests."}, "notes": ["For the gap with spin–orbit coupling, each band edge is moved as the coupling moves it in r²SCAN.", "Excitons absorb light below this gap: by some tens of meV in a covalent semiconductor, by up to several tenths of an eV in an oxide, and by 1 to 4 eV where molecular ions or separate groups, such as NO₂⁻ or VO₄³⁻, hold them.", "Coordinates of k are in the reciprocal axes of the conventional cell."], "values": {"band_gap_eV": 4.41, "gap_type": "direct, or nearly so", "valence_top_at": "zone-boundary point k = (0, 0, 0.5)", "conduction_bottom_at": "zone-boundary point k = (0, 0, 0.5)", "least_direct_gap_eV": 4.41, "numerical_error_eV": 0.25, "quasiparticle_weight_at_valence_top": 0.76, "quasiparticle_weight_at_conduction_bottom": 0.74, "gap_between_the_same_states_in_r²SCAN_eV": 3.17, "gap_between_the_same_states_with_bare_exchange_eV": null, "band_gap_with_spin_orbit_eV": 4.25, "gap_type_with_spin_orbit": "indirect, but nearly direct", "conduction_bottom_with_spin_orbit_at": "near k = (0.21, 0, 0.29)", "least_direct_gap_with_spin_orbit_eV": 4.3}, "structure": {"cell": {"a": 9.405, "b": 6.298, "c": 7.483, "beta": 116.19}, "sites": [["Pb", "2a", 0, 0, 0], ["Pb", "4c", 0.2244, 0.946, 0.6187], ["V", "4c", 0.0937, 0.5054, 0.7982], ["O", "4c", 0.026, 0.2868, 0.2933], ["O", "4c", 0.0381, 0.7097, 0.2335], ["O", "4c", 0.2045, 0.5603, 0.6733], ["O", "4c", 0.2249, 0.4579, 0.0392]], "relaxed_in": "r²SCAN", "starting_structure": "a calculated one from the Materials Project"}, "ground_state": {"method": "r²SCAN", "program": "dft", "energy_above_hull_meV_per_atom": 0, "band_gap_eV": 3.17, "band_gap_with_spin_orbit_eV": 3.02, "magnetic_order": "none"}, "notes_on_the_results": {"notes": ["Other k-points, in another valley or along a flat band, lie so near an edge in energy that whether the gap is direct is too close to tell. Taken at face value, the conduction band is 0.02 eV higher at a point near k = (0.33, 0, 0.17) than at the zone-boundary point k = (0, 0, 0.5).", "On 36 k-points, with the screening and the empty bands cut off at 100 eV, G₀W₀'s gap is an unconverged 4.62 eV between the final edge states. Extrapolating the mesh, from 18 and 36 points, changes that by 0.00 eV. The DFT code's own correction for the incomplete basis, taken from two further runs on that finer mesh, one without it and one with it and with the program's own choice of bands and screening cutoff, changes it by −0.22 eV. An edge lies between the mesh's points, where the correction is interpolated. The numerical error is about ±0.25 eV, mostly from the basis. The basis's share of that error isn't measured for this crystal, but is taken as 40% of the correction, and at least 0.25 eV.", "An edge lies at a k-point that only the coarser mesh has, so the gap with bare exchange isn't given.", "The compact d levels of V converge very slowly with the basis in GW, so where they form a band edge, the gap rests on the DFT code's correction for that basis, and may be off by a few tenths of an eV. Its accuracy isn't established for V, where the error may be larger.", "As is usual, this G₀W₀ takes only the self-energy's diagonal, and linearises the quasiparticle equation. The weights Z are from the runs without the basis correction.", "The DFT code gives the quasiparticle levels and their correction for the basis, and our own scripts extrapolate them in k-points and interpolate them onto a denser mesh of k-points."]}, "run_times": {"this_property": ["G₀W₀@r²SCAN quasiparticle energies with their ground state (13 atoms, 18 k-points, 510 bands, 100 eV screening cutoff): 61 s on 4 vCPUs (Intel Xeon).", "G₀W₀@r²SCAN quasiparticle energies with their ground state (13 atoms, 36 k-points, 510 bands, 100 eV screening cutoff): 23 s on 16 vCPUs (AMD EPYC).", "r²SCAN single point with band energies, 2 runs (13 atoms, 48 k-points): 12 s (bands at 1 k-point) and 16 s (bands at 15 k-points) on 4 vCPUs (Intel Xeon).", "G₀W₀@r²SCAN quasiparticle energies without the basis correction, with their ground state (13 atoms, 36 k-points, 510 bands, 100 eV screening cutoff): 5.5 min on 4 vCPUs (Intel Xeon).", "G₀W₀@r²SCAN quasiparticle energies with the basis correction, with their ground state (13 atoms, 36 k-points, 342 bands, 100 eV screening cutoff): 6.2 min on 4 vCPUs (Intel Xeon).", "r²SCAN+SOC single point with band energies (13 atoms, 48 k-points, with a search for the band edges over many further k-points): 11 s on 16 vCPUs (AMD EPYC).", "Together these used 62 vCPU-minutes."]}}